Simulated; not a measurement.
{"formula": "NaTl2In3Cl6", "space_group": "C2/m", "property": "electric field gradients and quadrupole couplings", "method": {"name": "r²SCAN+rVV10", "program": "dft", "known_error": "In our tests on 74 crystals, 83 quadrupole couplings of various elements lay typically 10% from the measured ones, and within 25% four times in five, though small ones can be far off."}, "notes": ["The gradients are for atoms at rest. Vzz is the tensor's principal value of largest size. A coupling is the size of eQVzz/h, for the isotope's tabulated quadrupole moment Q (Stone, IAEA, INDC(NDS)-0833, 2021). A site's number counts its element's sites in the structure's order.", "Spin–orbit coupling is left out, which can move the gradients at and beside Tl and In. In our tests it moved some heavy elements' by next to nothing, and Bi's in Bi₂Se₃ by over half.", "We haven't compared a gradient at Tl with measurement, so the known error doesn't cover it.", "The remaining notes are on the crystal's structure and ground state.", "Without spin–orbit coupling, the gap in r²SCAN+rVV10 of a halide of Tl or Pb is typically about 10% too narrow."], "values": {"sites": {"Na": {"Vzz_1e21_V_per_m2": 1.11, "asymmetry": 0.32, "isotope": "23Na", "quadrupole_coupling_size_MHz": 2.78, "highest_NQR_line_MHz": 1.41}, "Tl": {"Vzz_1e21_V_per_m2": 6.43, "asymmetry": 0.16}, "In1": {"Vzz_1e21_V_per_m2": 3.63, "asymmetry": 0.5, "isotope": "115In", "quadrupole_coupling_size_MHz": 67.8, "highest_NQR_line_MHz": 11.1}, "In2": {"Vzz_1e21_V_per_m2": -4.14, "asymmetry": 0.55, "isotope": "115In", "quadrupole_coupling_size_MHz": 77.3, "highest_NQR_line_MHz": 12.6}, "Cl1": {"Vzz_1e21_V_per_m2": -1.88, "asymmetry": 0.64, "Vzz_axis": "towards a neighbouring Na", "isotope": "35Cl", "quadrupole_coupling_size_MHz": 3.71, "highest_NQR_line_MHz": 1.98}, "Cl2": {"Vzz_1e21_V_per_m2": -3.05, "asymmetry": 0.32, "Vzz_axis": "at 14° to its shortest bond (to Na)", "isotope": "35Cl", "quadrupole_coupling_size_MHz": 6.02, "highest_NQR_line_MHz": 3.06}}}, "structure": {"cell": {"a": 7.983, "b": 11.653, "c": 7.527, "beta": 103.17}, "sites": [["Na", "2a", 0, 0, 0], ["Tl", "4g", 0, 0.3499, 0], ["In", "2d", 0, 0.5, 0.5], ["In", "4h", 0, 0.1911, 0.5], ["Cl", "4i", 0.1919, 0, 0.6978], ["Cl", "8j", 0.2034, 0.1574, 0.2079]], "relaxed_in": "r²SCAN+rVV10", "starting_structure": "a calculated one from the Alexandria database"}, "ground_state": {"method": "r²SCAN+rVV10", "program": "dft", "energy_above_hull_meV_per_atom": 67, "magnetic_order": "none"}, "notes_on_the_results": {"notes": ["By Löwdin's projections, Cl1's p orbital along the axis of Vzz holds 1.86 electrons, and the two across it 1.80 each on average; Cl2's p orbital along the axis of Vzz holds 1.88 electrons, and the two across it 1.80 each on average. These counts move charge from anions to cations, so they compare only between sites with like neighbours, and to about 0.03 electron. In our tests an imbalance of under 0.2 electron followed the gradient poorly."]}, "run_times": {"this_property": ["r²SCAN+rVV10 single point with electric field gradients (12 atoms, 135 k-points): 11 s on 16 vCPUs (Intel Xeon).", "r²SCAN+rVV10 single point (12 atoms, 135 k-points): 12 s on 16 vCPUs (Intel Xeon).", "Together these used 6.1 vCPU-minutes."]}}